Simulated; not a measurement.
{"formula": "La2Pd5Ga5", "space_group": "Pmmm", "property": "electric field gradients and quadrupole couplings", "method": {"name": "r²SCAN", "program": "our DFT code", "known_error": "In our tests on 74 crystals, 83 quadrupole couplings of various elements lay typically 10% from the measured ones, and within 25% four times in five, though small ones can be far off."}, "notes": ["The gradients are for atoms at rest. Vzz is the tensor's principal value of largest size. A coupling is the size of eQVzz/h, for the isotope's tabulated quadrupole moment Q (Stone, IAEA, INDC(NDS)-0833, 2021). A site's number counts its element's sites in the structure's order."], "caution": "Some of these results are doubtful; see the notes after them.", "structure": {"cell": {"a": 4.332, "b": 5.387, "c": 9.452}, "sites": [["La", "1a", 0, 0, 0], ["La", "1g", 0, 0.5, 0.5], ["Pd", "1d", 0.5, 0, 0.5], ["Pd", "2q", 0, 0, 0.3133], ["Pd", "2r", 0, 0.5, 0.1645], ["Ga", "1f", 0.5, 0.5, 0], ["Ga", "4v", 0.5, 0.2534, 0.2603]], "relaxed_in": "r²SCAN", "starting_structure": "a calculated one from the Alexandria database"}, "values": {"sites": {"La1": {"Vzz_1e21_V_per_m2": 12.9, "asymmetry": 0.02, "isotope": "139La", "quadrupole_coupling_size_MHz": 64.5, "highest_NQR_line_MHz": 13.8}, "La2": {"Vzz_1e21_V_per_m2": 7.96, "asymmetry": 0.28, "isotope": "139La", "quadrupole_coupling_size_MHz": 39.7, "highest_NQR_line_MHz": 8.43}, "Pd1": {"Vzz_1e21_V_per_m2": 4.73, "asymmetry": 0.28, "isotope": "105Pd", "quadrupole_coupling_size_MHz": 75.4, "highest_NQR_line_MHz": 22.3}, "Pd2": {"Vzz_1e21_V_per_m2": 5.16, "asymmetry": 0.43, "isotope": "105Pd", "quadrupole_coupling_size_MHz": 82.4, "highest_NQR_line_MHz": 23.9}, "Pd3": {"Vzz_1e21_V_per_m2": -1.79, "asymmetry": 0.29, "isotope": "105Pd", "quadrupole_coupling_size_MHz": 28.6, "highest_NQR_line_MHz": 8.44}, "Ga1": {"Vzz_1e21_V_per_m2": -6.79, "asymmetry": 0.32, "Vzz_axis": "along a", "isotope": "69Ga", "quadrupole_coupling_size_MHz": 28.1, "highest_NQR_line_MHz": 14.3}, "Ga2": {"Vzz_1e21_V_per_m2": -5.27, "asymmetry": 0.5, "Vzz_axis": "along a", "isotope": "69Ga", "quadrupole_coupling_size_MHz": 21.8, "highest_NQR_line_MHz": 11.3}}}, "ground_state": {"method": "r²SCAN", "program": "our DFT code", "energy_above_hull_meV_per_atom": 36, "magnetic_order": "none"}, "notes_on_the_results": {"notes": ["At Ga2, a coarser mesh of k-points changes the gradient by 6%.", "By Löwdin's projections, Ga1's p orbital along the axis of Vzz holds 0.86 electrons, and the two across it 0.69 each on average; Ga2's p orbital along the axis of Vzz holds 0.85 electrons, and the two across it 0.73 each on average. These counts move charge from anions to cations, so they compare only between sites with like neighbours, and to about 0.03 electron. In our tests an imbalance of under 0.2 electron followed the gradient poorly.", "The gradient at Pd1, Pd2 and Pd3 is what is left of large parts that cancel. In our repeats of gradients over 0.3 × 10²¹ V/m² that passed our other checks, our DFT code's and VASP's sizes differed by over a quarter at 3 of 36 sites of Pd and 12 of 55 of Pt.", "At La1, La2, Pd1, Pd2 and Pd3, a coarser mesh of k-points may change the gradient by up to a quarter, or by 0.04 × 10²¹ V/m² where it is small."]}, "run_times": {"this_property": ["Our DFT code, r²SCAN single point with electric field gradients (12 atoms, 880 k-points): 27 s on 16 vCPUs (AMD EPYC).", "Our DFT code, r²SCAN single point with electric field gradients (12 atoms, 392 k-points): 39 s on 4 vCPUs (AMD EPYC).", "Our DFT code, r²SCAN single point (12 atoms, 392 k-points): 56 s on 4 vCPUs (AMD EPYC).", "Together these used 14 vCPU-minutes."]}}